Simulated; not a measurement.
{"property": "hyperfine couplings of a paramagnetic defect, as ESR and ENDOR would see them", "host": "silicon", "formula": "Si", "defect": "N on a site of Si next to an interstitial O", "symbol": "N_Si–O_i", "charge": 0, "spin_S": "1/2", "method": "Every coupling is calculated by DFT, and not measured, in the plane-wave PAW program VASP 6.6.1 (a patched build), with the tensors as in Szász, Hornos, Marsman and Gali (Phys. Rev. B 88, 075202). Each is under its method's name: the screened hybrid HSE06; DD-PBE0, an unscreened hybrid with a share of 1/ε∞ = 0.089 of exact exchange (with ε∞ from HSE06 in our DFT code); the meta-GGA r²SCAN; or the GGA PBEsol. With less exact exchange a trapped carrier tends to spread further. The cell has 216 sites, on r²SCAN's lattice from our DFT code, with the Γ point alone, a cutoff of 400 eV and the PAW files N, O and Si_GW. The starting structure and the spin came from an earlier search over sites, shapes and spins, in r²SCAN and HSE06 in our DFT code. HSE06 relaxed it at that spin, aiming at forces under 0.05 eV/Å. Each method was then made self-consistent at that one structure and spin, from HSE06's orbitals. To show the one k-point's error, which is probably smaller in the hybrids, PBEsol was also run on a 2×2×2 Monkhorst–Pack mesh. The contact term includes VASP's perturbative term for the core's polarisation at N and O, which VASP finds with a GGA's potential in every method. It leaves out the frozen core's polarisation at Si. The calculation is scalar-relativistic, with no spin–orbit coupling, and so has no g shift and no orbital term. It has no vibrations either. Nuclear spins, moments and abundances are from EasySpin's table, after Stone (IAEA INDC(NDS)-0658 and 0650).", "lab_check": "For nuclei other than transition-metal guests' own, the method passed its check against 73 measured couplings of 45 centres: HSE06's median error in a coupling's size was 7%, with 65 within 30%. DD-PBE0's was 7%, r²SCAN's 10% and PBEsol's 19%. HSE06's median error in 16 measured quadrupole couplings' sizes was 8%, and 58 of 71 centres had the point group of their source's model. Signs weren't checked, and many of the measured values were read from abstracts or from others' tables. Another 8 measured centres have no finished calculation.", "known_error": "In tests in HSE06 on a few centres, the largest coupling of the atom with the most spin changed by up to 7% in a cell twice as large (5 centres, in SiC, AlN, Si₃N₄ and HfO₂), by up to 3% with a higher cutoff and finer grids (9 centres), and by under 1% when relaxed further (10). In the first two of those tests, weaker couplings changed by up to 11% and 6%. All of those were at the Γ point. For five more centres in smaller cells of InGaZnO₄, In₂O₃ and ZnO, three of them at a mean-value point, the higher cutoff and finer grids changed none by over 4%. In narrower gaps the spin reaches further, and the errors are larger: for Se⁺ in Si, in PBEsol, 512 sites on a mesh changed the nearest Si's coupling by about 20%, and a weaker one by over a factor of two. Each PAW file was tested on a few small radicals or free ions, against all-electron X2C in PySCF in the same functional, with the coupling's operator by our own code. Each isotope below has VASP's error in a for the worst test with s-like spin, and for the worst with pure p or d spin, whose a comes from polarisation alone, where there was such a test. Those errors are percentages of the all-electron HSE06 value, and a positive one lies on the side away from zero. With p or d spin, much of r²SCAN's and PBEsol's difference from HSE06 in a is this error in the core's treatment, so b and the atoms' spins compare the functionals more fairly. The field gradients weren't tested in that way. Quadrupole couplings of B, Zn, Ga, Ge and In may be somewhat off. Searching 61 defects again, with three times the random moves, found a lower state at 7 of their 183 stable charges (4%).", "definitions": "Couplings are for H = S·A·I, with the state's whole spin S, and include the sign of the isotope's magnetic moment. The isotropic part a is the contact term. The axial part b is half of the dipolar principal value of largest size, so an axial tensor has a + 2b along its axis and a − b across it. At g = 2, 28.0 MHz splits a line by 1 mT. Vzz is the electric field gradient's principal value of largest size, and η is |Vxx − Vyy|/|Vzz|. In the methods other than HSE06, b and Vzz are from the principal values whose axes lie nearest to HSE06's. An atom's spin is the net spin, in electrons, of all the space that is nearer to it than to any other atom, so a vacancy's is shared among its neighbours. The parts by angular momentum are those within its PAW sphere, which misses much of a diffuse orbital and can take in some of a neighbour's. Places are in Å from the defect's middle. They and the axes are in the Cartesian frame of the primitive cell below. A small v is a vacancy.", "structure_in_HSE06": {"in_words": "One O lies between the sites, with 2 Si at 1.62 to 1.64 Å. One N lies 0.68 Å from a 4-fold site of Si, with 3 Si at 1.79 to 1.85 Å. Those two atoms are 2.67 Å apart. Of the host's other atoms, these have drawn apart: Si–Si from 2.36 to 3.16 Å.", "atoms_as_element_x_y_z_spin": ["O 0.10 -1.09 0.77 0.01", "N -0.10 1.09 -0.77 0.06", "Si -1.04 -0.21 0.03 0.01", "Si 0.58 -2.23 1.84 0.00", "Si -0.95 1.95 -2.11 0.01", "Si 1.30 1.84 0.18 0.01", "Si 1.78 -0.78 3.19 0.00", "Si 1.79 -3.59 0.38 0.00", "Si -2.34 -1.94 -1.08 0.00", "Si 1.80 -0.88 -2.45 0.57", "Si -2.44 0.71 1.69 0.00", "Si -2.44 3.38 -0.98 0.00"]}, "spin_on_all_atoms_by_element": {"HSE06": {"N": 0.06, "O": 0.01, "Si": 0.93}, "DD-PBE0": {"N": 0.06, "O": 0.01, "Si": 0.94}, "r²SCAN": {"N": 0.06, "O": 0.01, "Si": 0.94}, "PBEsol": {"N": 0.05, "O": 0.01, "Si": 0.94}, "PBEsol on the mesh": {"N": 0.06, "O": 0.01, "Si": 0.93}}, "isotopes": {"¹⁴N": {"I": "1", "γ/2π_MHz/T": 3.078, "Q_barn": 0.02044, "natural_abundance_percent": 99.632, "tests_on_radicals": {"with s-like spin": {"all_electron_a_in_HSE06_MHz": 127, "VASP's_error_percent": {"HSE06": 2, "r²SCAN": 13, "PBEsol": 5}}, "with pure p spin": {"all_electron_a_in_HSE06_MHz": 26.2, "VASP's_error_percent": {"HSE06": 6, "r²SCAN": 67, "PBEsol": 22}}, "VASP's_error_in_b_in_HSE06_percent": 3}}, "¹⁷O": {"I": "5/2", "γ/2π_MHz/T": -5.774, "Q_barn": -0.0256, "natural_abundance_percent": 0.038, "tests_on_radicals": {"with s-like spin": {"all_electron_a_in_HSE06_MHz": -275, "VASP's_error_percent": {"HSE06": 3, "r²SCAN": 15, "PBEsol": 6}}, "with pure p spin": {"all_electron_a_in_HSE06_MHz": -58.8, "VASP's_error_percent": {"HSE06": 5, "r²SCAN": 69, "PBEsol": 19}}, "VASP's_error_in_b_in_HSE06_percent": 2}}, "²⁹Si": {"I": "1/2", "γ/2π_MHz/T": -8.465, "natural_abundance_percent": 4.6832, "tests_on_radicals": {"with s-like spin": {"all_electron_a_in_HSE06_MHz": -416, "VASP's_error_percent": {"HSE06": 1, "r²SCAN": -5, "PBEsol": 2}}, "with pure p spin": {"all_electron_a_in_HSE06_MHz": -145, "VASP's_error_percent": {"HSE06": 3, "r²SCAN": -15, "PBEsol": 8}}, "VASP's_error_in_b_in_HSE06_percent": -1}}}, "about_the_shells": "No symmetry was imposed on the runs. The approximate point group has those of the crystal's operations that keep the nearby atoms within 0.07 Å (0.2 Å in a flexible network, if its bonds match), and the main spins and their couplings within 15%, in HSE06 or on a mesh if one was run. Spins and tensors are averaged over it, since the supercell and its k-point often have less symmetry than the defect. Where they split like nuclei by more than that, the group found is too low. A shell is the nuclei of one element that lie about as far from the defect's middle and whose principal values match within about 5% of the largest, by symmetry or by chance. Its values are their mean, and its place, neighbours and axis are those of one of them. Only the defect's own atoms, those with the most spin and the most strongly coupled are given, and none that lies nearly as close to the defect's image in the next cell. The values are for one frozen structure, whose spin can be gathered on fewer atoms than ESR finds. A real centre that hops or tunnels between like distortions shows their average, and one on another of the host's sites may differ.", "approximate_point_group": "C1", "shells": [{"nucleus": "¹⁴N", "count": 1, "role": "the defect's own", "place_Å": "-0.10 1.09 -0.77", "from_the_nearest_atom_with_the_most_spin_Å": 3.21, "neighbours": "3 Si at 1.79 to 1.85 Å", "spin_on_each_atom": {"HSE06": 0.058, "DD-PBE0": 0.055, "r²SCAN": 0.056, "PBEsol": 0.048, "PBEsol on the mesh": 0.061}, "spin_in_its_sphere_in_HSE06": {"s": 0.008, "p": 0.022}, "isotropic_a_MHz": {"HSE06": 22.8, "DD-PBE0": 23.7, "r²SCAN": 25.0, "PBEsol": 25.3, "PBEsol on the mesh": 21.3}, "core's_part_of_a_in_HSE06_MHz": -1.26, "axial_b_MHz": {"HSE06": 1.73, "DD-PBE0": 1.53, "r²SCAN": 1.72, "PBEsol": 1.05, "PBEsol on the mesh": 1.93}, "principal_values_in_HSE06_MHz": [26.3, 21.1, 21.1], "axis_of_b_in_HSE06": "0.64 -0.56 -0.53", "quadrupole_coupling_eQVzz/h_MHz": {"HSE06": -2.85, "DD-PBE0": -2.71, "r²SCAN": -2.74, "PBEsol": -2.47, "PBEsol on the mesh": -2.51}, "η_in_HSE06": 0.42}, {"nucleus": "¹⁷O", "count": 1, "role": "the defect's own", "place_Å": "0.10 -1.09 0.77", "from_the_nearest_atom_with_the_most_spin_Å": 3.65, "neighbours": "2 Si at 1.62 to 1.64 Å", "spin_on_each_atom": {"HSE06": 0.008, "DD-PBE0": 0.008, "r²SCAN": 0.008, "PBEsol": 0.009, "PBEsol on the mesh": 0.008}, "spin_in_its_sphere_in_HSE06": {"p": 0.003}, "isotropic_a_MHz": {"HSE06": -2.04, "DD-PBE0": -2.24, "r²SCAN": -2.39, "PBEsol": -2.71, "PBEsol on the mesh": -1.93}, "core's_part_of_a_in_HSE06_MHz": 0.46, "axial_b_MHz": {"HSE06": -0.74, "DD-PBE0": -0.77, "r²SCAN": -0.81, "PBEsol": -0.78, "PBEsol on the mesh": -0.74}, "principal_values_in_HSE06_MHz": [-3.51, -1.39, -1.22], "axis_of_b_in_HSE06": "0.73 0.01 -0.68", "quadrupole_coupling_eQVzz/h_MHz": {"HSE06": -5.11, "DD-PBE0": -4.95, "r²SCAN": -4.86, "PBEsol": -4.7, "PBEsol on the mesh": -4.75}, "η_in_HSE06": 0.31}, {"nucleus": "²⁹Si", "count": 1, "role": "the one with the most spin in HSE06", "place_Å": "1.80 -0.88 -2.45", "neighbours": "3 Si at 2.32 to 2.33 Å", "spin_on_each_atom": {"HSE06": 0.573, "DD-PBE0": 0.524, "r²SCAN": 0.56, "PBEsol": 0.431, "PBEsol on the mesh": 0.475}, "spin_in_its_sphere_in_HSE06": {"s": 0.03, "p": 0.197, "d": -0.002}, "isotropic_a_MHz": {"HSE06": -244, "DD-PBE0": -204, "r²SCAN": -275, "PBEsol": -164, "PBEsol on the mesh": -193}, "axial_b_MHz": {"HSE06": -62.7, "DD-PBE0": -58.2, "r²SCAN": -61.7, "PBEsol": -47.9, "PBEsol on the mesh": -52.7}, "principal_values_in_HSE06_MHz": [-369, -181, -181], "axis_of_b_in_HSE06": "-0.58 0.58 0.58"}, {"nucleus": "²⁹Si", "count": 1, "place_Å": "4.43 -0.77 -5.11", "from_the_nearest_atom_with_the_most_spin_Å": 3.74, "neighbours": "4 Si at 2.35 to 2.36 Å", "spin_on_each_atom": {"HSE06": 0.036, "DD-PBE0": 0.037, "r²SCAN": 0.036, "PBEsol": 0.036, "PBEsol on the mesh": 0.037}, "spin_in_its_sphere_in_HSE06": {"s": 0.004, "p": 0.011, "d": 0.002}, "isotropic_a_MHz": {"HSE06": -34.2, "DD-PBE0": -31.7, "r²SCAN": -35.2, "PBEsol": -28.2, "PBEsol on the mesh": -27.8}, "axial_b_MHz": {"HSE06": -4.09, "DD-PBE0": -4.05, "r²SCAN": -4.14, "PBEsol": -3.87, "PBEsol on the mesh": -3.92}, "principal_values_in_HSE06_MHz": [-42.3, -30.8, -29.3], "axis_of_b_in_HSE06": "-0.53 0.66 0.53"}, {"nucleus": "²⁹Si", "count": 1, "place_Å": "4.43 -3.51 -2.37", "from_the_nearest_atom_with_the_most_spin_Å": 3.72, "neighbours": "4 Si at 2.35 to 2.36 Å", "spin_on_each_atom": {"HSE06": 0.035, "DD-PBE0": 0.036, "r²SCAN": 0.035, "PBEsol": 0.035, "PBEsol on the mesh": 0.036}, "spin_in_its_sphere_in_HSE06": {"s": 0.004, "p": 0.011, "d": 0.002}, "isotropic_a_MHz": {"HSE06": -34.1, "DD-PBE0": -31.4, "r²SCAN": -35.2, "PBEsol": -27.0, "PBEsol on the mesh": -28.1}, "axial_b_MHz": {"HSE06": -4.05, "DD-PBE0": -4.06, "r²SCAN": -4.14, "PBEsol": -3.94, "PBEsol on the mesh": -3.97}, "principal_values_in_HSE06_MHz": [-42.2, -30.8, -29.4], "axis_of_b_in_HSE06": "-0.54 0.53 0.66"}, {"nucleus": "²⁹Si", "count": 1, "place_Å": "1.71 -3.50 -5.11", "from_the_nearest_atom_with_the_most_spin_Å": 3.73, "neighbours": "4 Si at 2.35 to 2.36 Å", "spin_on_each_atom": {"HSE06": 0.035, "DD-PBE0": 0.035, "r²SCAN": 0.034, "PBEsol": 0.034, "PBEsol on the mesh": 0.035}, "spin_in_its_sphere_in_HSE06": {"s": 0.004, "p": 0.01, "d": 0.002}, "isotropic_a_MHz": {"HSE06": -33.4, "DD-PBE0": -31.3, "r²SCAN": -34.6, "PBEsol": -28.2, "PBEsol on the mesh": -26.8}, "axial_b_MHz": {"HSE06": -3.92, "DD-PBE0": -3.87, "r²SCAN": -3.99, "PBEsol": -3.67, "PBEsol on the mesh": -3.75}, "principal_values_in_HSE06_MHz": [-41.3, -30.2, -28.8], "axis_of_b_in_HSE06": "0.66 -0.53 -0.53"}, {"nucleus": "²⁹Si", "count": 1, "place_Å": "5.78 0.60 -6.46", "from_the_nearest_atom_with_the_most_spin_Å": 5.84, "neighbours": "4 Si at 2.35 to 2.36 Å", "spin_on_each_atom": {"HSE06": 0.018, "DD-PBE0": 0.019, "r²SCAN": 0.019, "PBEsol": 0.019, "PBEsol on the mesh": 0.02}, "spin_in_its_sphere_in_HSE06": {"s": 0.002, "p": 0.006}, "isotropic_a_MHz": {"HSE06": -18.9, "DD-PBE0": -19.4, "r²SCAN": -20.1, "PBEsol": -20.1, "PBEsol on the mesh": -20.2}, "axial_b_MHz": {"HSE06": -2.07, "DD-PBE0": -2.09, "r²SCAN": -2.12, "PBEsol": -2.01, "PBEsol on the mesh": -2.16}, "principal_values_in_HSE06_MHz": [-23.0, -17.1, -16.5], "axis_of_b_in_HSE06": "0.56 0.60 -0.57"}, {"nucleus": "²⁹Si", "count": 1, "place_Å": "5.79 -4.86 -1.00", "from_the_nearest_atom_with_the_most_spin_Å": 5.81, "neighbours": "4 Si at 2.35 to 2.36 Å", "spin_on_each_atom": {"HSE06": 0.018, "DD-PBE0": 0.018, "r²SCAN": 0.018, "PBEsol": 0.018, "PBEsol on the mesh": 0.019}, "spin_in_its_sphere_in_HSE06": {"s": 0.002, "p": 0.006}, "isotropic_a_MHz": {"HSE06": -17.7, "DD-PBE0": -17.9, "r²SCAN": -18.7, "PBEsol": -17.9, "PBEsol on the mesh": -18.9}, "axial_b_MHz": {"HSE06": -2.04, "DD-PBE0": -2.05, "r²SCAN": -2.07, "PBEsol": -1.92, "PBEsol on the mesh": -2.09}, "principal_values_in_HSE06_MHz": [-21.8, -15.9, -15.4], "axis_of_b_in_HSE06": "0.59 -0.57 0.57"}], "agreement_between_methods": {"about": "Each is against HSE06. The overlap is 1 − Σ|s − s′|/Σ(|s| + |s′|) over all atoms, and is 1 where their spins are the same. The counts and the mean are over the shells above that have a principal value of 5 MHz or more in HSE06, and the mean is of the changes' sizes, in the principal value whose axis lies nearest to that of HSE06's largest.", "DD-PBE0": {"overlap_of_the_atoms'_spins": 0.95, "shells_with_the_same_sign_of_a": "7 of 7", "same_strongest_shell": true, "mean_change_in_the_largest_principal_value_percent": 5}, "r²SCAN": {"overlap_of_the_atoms'_spins": 0.97, "shells_with_the_same_sign_of_a": "7 of 7", "same_strongest_shell": true, "mean_change_in_the_largest_principal_value_percent": 5}, "PBEsol": {"overlap_of_the_atoms'_spins": 0.85, "shells_with_the_same_sign_of_a": "7 of 7", "same_strongest_shell": true, "mean_change_in_the_largest_principal_value_percent": 12}}, "host_crystal": {"space_group": "Fd-3m", "primitive_cell_Å": ["0.0000 2.7221 -2.7221", "-2.7221 -2.7221 0.0000", "0.0000 2.7221 2.7221"], "supercell_matrix": [[-3, -6, -3], [-3, 0, 3], [-3, 0, -3]], "nearest_image_Å": 16.3}, "run_times": ["a rough start in PBEsol or PBEsol+U, an HSE06 relaxation, and the couplings in HSE06 and then in the three other methods, and in PBEsol on a mesh, in VASP (217 atoms): 8,822 s on 32 vCPUs (AMD EPYC)."]}